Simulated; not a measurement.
{"material": "CaAg", "space_group": "Cmcm (63)", "method": "Plane-wave PAW DFT in our DFT code, on a perfect, fully ordered crystal, which may really be disordered, or stable only at another pressure or temperature. The main method, r²SCAN, relaxed it at 0 K within its space group, and searched its primitive cell for a lower electronic or magnetic state. Its Fermi surface is in r²SCAN, PBEsol, LAK (the meta-GGA of Lebeda, Aschebrock and Kümmel), HSE06 and r²SCAN with spin–orbit coupling, all from that structure and any moments, with no further search. Spin–orbit coupling is left out unless it's named. The interpolated bands were cut into sheets at a row of energies, for a thermal mean at 295 K, and Chambers's formula was summed over the electrons' semiclassical orbits on them, without magnetic breakdown. Except in any section on phonons, the scattering isn't calculated. Every state is assumed to have either the same mean free path λ or the same relaxation time, whose size then cancels from the weak-field Hall coefficient. In r²SCAN, PBEsol, LAK, HSE06 and r²SCAN with spin–orbit coupling the sheets are the program's coarser ones, since the run with the usual ones failed. The Hall tensors for assumed scattering in r²SCAN, PBEsol, LAK, HSE06 and r²SCAN with spin–orbit coupling, at 295 K, and any bands' parts of them, come instead from further runs, in which our own code summed the weak-field limit of Chambers's formula over the sheets' triangles, with no orbits. Those sheets were cut at the usual accuracy, though in PBEsol, HSE06 and r²SCAN with spin–orbit coupling without the program's optional refinement.", "definitions": "The Hall tensor R is that of E = (R B) × J, and is negative for electrons. Its mean is a third of its trace. The Hall density is 1/|eR|, from that mean, and counts the carriers only for a single round pocket. ρλ is the resistivity times an equal path, and its mean is that of the mean conductivity. The Hall mobility is the size of the mean R over the mean resistivity, so in an anisotropic metal it mixes directions. It's left out where the anisotropy is extreme, or puts it above the mobility for every choice of axes. The ballistic conductance is per area of the named plane. x lies along a, y in the plane of a and b, and z at right angles to both.", "tests": "Our tests, as shares of a Hall tensor's largest component (or of 0.5e-10 m³/C, if that is more), for assumed scattering: in the main method, finer meshes and sheets moved about 4,000 metals' tensors at 0 K by a median 0.3%, about one in 100 by over 10%, and the worst by 56%. Our own sum over the triangles stands in for the orbits where the usual sheets failed, where ρλ differs over tenfold between directions, or where the tensors at 0 and 295 K lie very far apart. In PBEsol, VASP with BoltzTraP2 repeated 131 cells of up to 8 atoms within a median 2.5% for equal paths and 5% for equal times, though a tenth were over about 20% off, and the worst 73%. The finer settings moved the mean transverse magnetoresistance at 100 T nm by a median 0.3% of itself and up to 20%, where it's over 0.001%. HSE06's k-mesh is twice as coarse as the others', and neither it nor the phonons' meshes were tested.", "lab_check": "Our Hall coefficients missed their lab check, which was fixed beforehand for equal paths. In 15 nonmagnetic compounds at room temperature, two of them silicides and none an aluminide, the main method's differed from the measured ones by a median 59%, with one sign wrong, and 5 of 14 elements' signs were wrong too. For equal times the compounds' differed by 57%, with no sign wrong. With the phonons' own scattering they differed by 39%, with no sign wrong, in the 14 that gave a value. Most of the measurements are of films or were read off figures, and three doubtful ones were left out. Other studies of three of our worst misses, which we looked for only afterwards, differ from those used by up to tenfold and lie nearer to ours, so these figures may overstate our errors up to twofold.", "series": ["The Ag–Ca system: Hall coefficients", "Crystals in Cmcm with 2 Ca and 2 X in the primitive cell: Hall coefficients"], "doubts": ["Some of these results are doubtful; see the notes after them."], "with_the_phonons'_scattering": {"method": "The linearised Boltzmann equation was solved at 295 K, at each functional's own 0 K lattice and without spin–orbit coupling, with harmonic phonons and their couplings from density-functional perturbation theory. It leaves out thermal expansion, anharmonicity, defects and all other scattering. The mean free path is ρλ over the resistivity, averaged over three axes.", "by_method": {"r²SCAN": {"Hall_coefficient_1e-10_m3_C": {"field along a": -1.09, "field along b": -0.495, "field along c": -1.08, "mean": -0.888}, "resistivity_uohm_cm": {"along a": 15.1, "along b": 13.5, "along c": 7.49, "mean": 11.0}, "mean_free_path_nm": 12.2, "Hall_mobility_cm2_V_s": 8.1, "cell_lengths_A": [4.091, 11.306, 4.633]}, "PBEsol": {"Hall_coefficient_1e-10_m3_C": {"field along a": -0.774, "field along b": -0.181, "field along c": -1.19, "mean": -0.715}, "resistivity_uohm_cm": {"along a": 14.2, "along b": 12.8, "along c": 6.84, "mean": 10.2}, "mean_free_path_nm": 13.0, "Hall_mobility_cm2_V_s": 7.0, "cell_lengths_A": [4.008, 11.173, 4.61]}, "RPBE": {"Hall_coefficient_1e-10_m3_C": {"field along a": -0.921, "field along b": -0.594, "field along c": -1.64, "mean": -1.05}, "resistivity_uohm_cm": {"along a": 14.5, "along b": 11.7, "along c": 6.93, "mean": 10.1}, "mean_free_path_nm": 14.3, "Hall_mobility_cm2_V_s": 10.0, "cell_lengths_A": [4.156, 11.612, 4.768]}}, "the_resistivity's_lab_check": "This method missed its lab check. At room temperature the main method differed from the measured phonon-limited resistivities of 10 compounds by a factor of 1.6 on average (7 too low). Studies of one compound can differ by 70%. It differed from 16 less certain values, most of which include defects' resistance, by a factor of 1.9 on average (15 too low)."}, "Hall_coefficient_at_295_K_for_assumed_scattering_1e-10_m3_C": {"r²SCAN": {"equal_mean_free_paths": {"field along a": 0.228, "field along b": -0.284, "field along c": -1.55, "mean": -0.535}, "equal_relaxation_times": {"field along a": -0.748, "field along b": -0.54, "field along c": -0.868, "mean": -0.719}}, "PBEsol": {"equal_mean_free_paths": {"field along a": -0.047, "field along b": 0.101, "field along c": -1.9, "mean": -0.616}, "equal_relaxation_times": {"field along a": -0.502, "field along b": -0.314, "field along c": -0.876, "mean": -0.564}}, "LAK": {"equal_mean_free_paths": {"field along a": 0.351, "field along b": -0.333, "field along c": -1.1, "mean": -0.36}, "equal_relaxation_times": {"field along a": -0.857, "field along b": -0.644, "field along c": -0.911, "mean": -0.804}}, "HSE06": {"equal_mean_free_paths": {"field along a": 1.1, "field along b": -1.45, "field along c": -1.95, "mean": -0.768}, "equal_relaxation_times": {"field along a": -0.624, "field along b": -1.0, "field along c": -1.21, "mean": -0.945}}, "r²SCAN with spin–orbit coupling": {"equal_mean_free_paths": {"field along a": 0.301, "field along b": -0.26, "field along c": -1.54, "mean": -0.499}, "equal_relaxation_times": {"field along a": -0.819, "field along b": -0.537, "field along c": -0.852, "mean": -0.736}}}, "its_mean_for_equal_paths": {"sign": "All 5 methods with a value have it negative, though they share that assumption.", "range_across_methods_1e-10_m3_C": 0.408, "as_percent_of_their_mean_size": 73.0}, "from_that_mean": {"r²SCAN": {"sign": "as of electrons", "Hall_density_1e22_per_cm3": 11.7, "Hall_density_per_atom": 3.12, "Hall_mobility_for_each_nm_of_path_cm2_V_s": 0.393}, "PBEsol": {"sign": "as of electrons", "Hall_density_1e22_per_cm3": 10.1, "Hall_density_per_atom": 2.71, "Hall_mobility_for_each_nm_of_path_cm2_V_s": 0.444}, "LAK": {"sign": "as of electrons", "Hall_density_1e22_per_cm3": 17.3, "Hall_density_per_atom": 4.64, "Hall_mobility_for_each_nm_of_path_cm2_V_s": 0.273}, "HSE06": {"sign": "as of electrons", "Hall_density_1e22_per_cm3": 8.13, "Hall_density_per_atom": 2.18, "Hall_mobility_for_each_nm_of_path_cm2_V_s": 0.562}, "r²SCAN with spin–orbit coupling": {"sign": "as of electrons", "Hall_density_1e22_per_cm3": 12.5, "Hall_density_per_atom": 3.35, "Hall_mobility_for_each_nm_of_path_cm2_V_s": 0.363}}, "by_band_in_r²SCAN_for_equal_paths": {"about": "The bands near the Fermi level, upwards in energy, but for those with next to no part. Two that a screw axis sticks together on a face of the zone count as one.", "bands": [{"percent_of_the_conductivity": 99.6, "part_of_the_mean_Hall_coefficient_1e-10_m3_C": -0.288}, {"percent_of_the_conductivity": 0.4, "part_of_the_mean_Hall_coefficient_1e-10_m3_C": -0.248}]}, "magnetoresistance": {"about": "The rise of the resistivity in a field, in % and to no finer than 0.001, for equal paths. It depends only on the field times the path. A mean is over fields and currents along x, y and z. These values have no lab check.", "transverse_mean": {"r²SCAN": {"100 T nm": 1.5, "1000 T nm": 37.0}, "PBEsol": {"100 T nm": 1.4, "1000 T nm": 37.0}, "LAK": {"100 T nm": 1.6, "1000 T nm": 36.0}, "HSE06": {"100 T nm": 1.8, "1000 T nm": 40.0}, "r²SCAN with spin–orbit coupling": {"100 T nm": 1.8, "1000 T nm": 43.0}}, "longitudinal_mean": {"r²SCAN": {"100 T nm": 0.62, "1000 T nm": 13.0}, "PBEsol": {"100 T nm": 0.56, "1000 T nm": 14.0}, "LAK": {"100 T nm": 0.63, "1000 T nm": 12.0}, "HSE06": {"100 T nm": 0.65, "1000 T nm": 12.0}, "r²SCAN with spin–orbit coupling": {"100 T nm": 0.55, "1000 T nm": 12.0}}, "in_r²SCAN_at_100_T_nm": {"field along x": {"current along x": 0.75, "current along y": 1.7, "current along z": 0.96}, "field along y": {"current along x": 2.6, "current along y": 0.53, "current along z": 1.5}, "field along z": {"current along x": 1.3, "current along y": 1.1, "current along z": 0.56}}}, "Fermi_surface": {"r²SCAN": {"rho_lambda_1e-16_ohm_m2": {"along a": 17.7, "along b": 15.5, "along c": 10.1, "mean": 13.6}, "mean_speed_1e5_m_s": 7.06, "ballistic_conductance_1e15_S_m2": {"(001)": 0.639, "(100)": 0.429, "(010)": 0.491, "(110)": 0.451, "(101)": 0.584, "(011)": 0.631, "(111)": 0.577}}, "PBEsol": {"rho_lambda_1e-16_ohm_m2": {"along a": 18.1, "along b": 16.1, "along c": 10.1, "mean": 13.9}, "mean_speed_1e5_m_s": 6.74, "ballistic_conductance_1e15_S_m2": {"(001)": 0.631, "(100)": 0.419, "(010)": 0.479, "(110)": 0.437, "(101)": 0.579, "(011)": 0.621, "(111)": 0.57}}, "LAK": {"rho_lambda_1e-16_ohm_m2": {"along a": 16.4, "along b": 14.9, "along c": 10.1, "mean": 13.2}, "mean_speed_1e5_m_s": 7.23, "ballistic_conductance_1e15_S_m2": {"(001)": 0.646, "(100)": 0.458, "(010)": 0.51, "(110)": 0.481, "(101)": 0.6, "(011)": 0.64, "(111)": 0.594}}, "HSE06": {"rho_lambda_1e-16_ohm_m2": {"along a": 18.0, "along b": 15.1, "along c": 10.2, "mean": 13.7}, "mean_speed_1e5_m_s": 8.47, "ballistic_conductance_1e15_S_m2": {"(001)": 0.63, "(100)": 0.425, "(010)": 0.499, "(110)": 0.45, "(101)": 0.576, "(011)": 0.627, "(111)": 0.572}}, "r²SCAN with spin–orbit coupling": {"rho_lambda_1e-16_ohm_m2": {"along a": 17.8, "along b": 15.6, "along c": 10.2, "mean": 13.7}, "mean_speed_1e5_m_s": 7.02, "ballistic_conductance_1e15_S_m2": {"(001)": 0.631, "(100)": 0.426, "(010)": 0.488, "(110)": 0.447, "(101)": 0.579, "(011)": 0.624, "(111)": 0.573}}}, "at_0_K": {"Hall_coefficient_1e-10_m3_C": {"r²SCAN": {"equal_mean_free_paths": {"field along a": -0.041, "field along b": 0.139, "field along c": -1.32, "mean": -0.407}, "equal_relaxation_times": {"field along a": -0.729, "field along b": -0.456, "field along c": -0.785, "mean": -0.657}}}, "largest_change_of_a_component_with_finer_meshes_and_sheets_in_r²SCAN": {"equal_mean_free_paths": {"1e-10_m3_C": 0.017, "percent_of_the_largest_component": 1.3}, "equal_relaxation_times": {"1e-10_m3_C": 0.024, "percent_of_the_largest_component": 3.1}}}, "copper_calculated_likewise": {"Hall_coefficient_at_295_K_1e-10_m3_C": {"with_the_phonons'_scattering": {"r²SCAN": -0.399, "PBEsol": -0.389, "RPBE": -0.477}, "equal_mean_free_paths": {"r²SCAN": -0.357, "PBEsol": -0.358, "LAK": -0.35, "HSE06": -0.375}, "equal_relaxation_times": {"r²SCAN": -0.452, "PBEsol": -0.453, "LAK": -0.444, "HSE06": -0.472}}, "transverse_magnetoresistance_at_100_T_nm_percent": {"r²SCAN": 0.027, "PBEsol": 0.027, "LAK": 0.027, "HSE06": 0.028}}, "structure_in_r²SCAN": {"conventional_cell": {"lengths_A": [4.091, 11.3064, 4.6327], "angles_deg": [90.0, 90.0, 90.0]}, "primitive_vectors_A": [[2.0455, -5.6532, 0.0], [2.0455, 5.6532, 0.0], [0.0, 0.0, 4.6327]], "fractional_sites": [["Ca", 0.8584, 0.1416, 0.25], ["Ca", 0.1416, 0.8584, 0.75], ["Ag", 0.5734, 0.4266, 0.25], ["Ag", 0.4266, 0.5734, 0.75]]}, "notes_on_the_results": {"doubts": ["In HSE06 the program warned of a possible lower state, with a gap or unpaired spins, though true metals can get that warning too. None was searched for.", "For a field along at least one axis, the Hall coefficient's sign depends on the scattering."]}, "run_times": ["r²SCAN relaxation of the crystal, with a search for lower electronic states, in our DFT code (4 atoms): 369 s on 32 vCPUs (Intel Xeon).", "r²SCAN Fermi sheets at 295 K, with their orbits in a magnetic field, in our DFT code, in which at least one calculation stopped for want of memory: 54 s on 16 vCPUs (AMD EPYC).", "r²SCAN Fermi sheets at 295 K, with their orbits in a magnetic field, in our DFT code (4 atoms): 43 s on 16 vCPUs (Intel Xeon).", "r²SCAN Fermi sheets at 0 K, with their orbits in a magnetic field, in our DFT code, 2 runs (4 atoms): 30 to 187 s each on 16 vCPUs (AMD EPYC 9755, Intel Xeon).", "PBEsol Fermi sheets at 295 K, with their orbits in a magnetic field, in our DFT code, in which at least one calculation stopped for want of memory: 101 s on 16 vCPUs (Intel Xeon).", "PBEsol Fermi sheets at 295 K, with their orbits in a magnetic field, in our DFT code (4 atoms): 26 s on 16 vCPUs (AMD EPYC).", "LAK Fermi sheets at 295 K, with their orbits in a magnetic field, in our DFT code, in which at least one calculation stopped for want of memory: 34 s on 16 vCPUs (AMD EPYC 9R45).", "LAK Fermi sheets at 295 K, with their orbits in a magnetic field, in our DFT code (4 atoms): 50 s on 16 vCPUs (AMD EPYC).", "HSE06 Fermi sheets at 295 K, with their orbits in a magnetic field, in our DFT code, in which at least one calculation stopped for want of memory: 45 s on 16 vCPUs (AMD EPYC).", "HSE06 Fermi sheets at 295 K, with their orbits in a magnetic field, in our DFT code (4 atoms): 63 s on 16 vCPUs (AMD EPYC 9755).", "r²SCAN with spin–orbit coupling Fermi sheets at 295 K, with their orbits in a magnetic field, in our DFT code, in which at least one calculation stopped for want of memory: 247 s on 16 vCPUs (Intel Xeon).", "r²SCAN with spin–orbit coupling Fermi sheets at 295 K, with their orbits in a magnetic field, in our DFT code (4 atoms): 65 s on 16 vCPUs (AMD EPYC).", "r²SCAN phonons and their Hall coefficient, in our DFT code (4 atoms): 836 s on 32 vCPUs (AMD EPYC).", "PBEsol relaxation of the crystal, with a search for lower electronic states, in our DFT code (4 atoms): 144 s on 32 vCPUs (Intel Xeon).", "PBEsol phonons and their Hall coefficient, in our DFT code (4 atoms): 618 s on 32 vCPUs (AMD EPYC).", "RPBE relaxation of the crystal, with a search for lower electronic states, in our DFT code (4 atoms): 58 s on 32 vCPUs (AMD EPYC).", "RPBE phonons and their Hall coefficient, in our DFT code (4 atoms): 774 s on 32 vCPUs (Intel Xeon).", "r²SCAN Fermi sheets at 295 K, for the sum over their triangles, in our DFT code (4 atoms): 370 s on 16 vCPUs (Intel Xeon).", "PBEsol Fermi sheets at 295 K, for the sum over their triangles, in our DFT code (4 atoms): 92 s on 16 vCPUs (Intel Xeon).", "LAK Fermi sheets at 295 K, for the sum over their triangles, in our DFT code, 2 runs (4 atoms): 35 to 281 s each on 16 vCPUs (AMD EPYC, Intel Xeon).", "HSE06 Fermi sheets at 295 K, for the sum over their triangles, in our DFT code (4 atoms): 115 s on 16 vCPUs (Intel Xeon).", "r²SCAN with spin–orbit coupling Fermi sheets at 295 K, for the sum over their triangles, in our DFT code (4 atoms): 55 s on 16 vCPUs (AMD EPYC)."]}